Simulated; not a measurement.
{"formula": "Na4Mg3H10", "space_group": "I4/mmm", "property": "band gap under pressure", "method": {"name": "r²SCAN, from cells of slightly less and more volume with the shape and atoms relaxed, at 0 K", "program": "dft", "known_error": "In our tests of r²SCAN on nine mostly stiff crystals without moments, the gap's dE/d ln V was on average 1.0 eV from the measured one and its dE/dP 7 meV per GPa, though a soft crystal's error per GPa can be many times that."}, "notes": ["The remaining notes are on the crystal's structure and ground state.", "The gap in r²SCAN is typically 20 to 30% too narrow, by our tests."], "caution": "Some of these results are doubtful; see the notes after them.", "structure": {"cell": {"a": 3.81, "c": 27.282}, "sites": [["Na", "4e", 0, 0, 0.2951], ["Na", "4e", 0, 0, 0.4303], ["Mg", "2a", 0, 0, 0], ["Mg", "4e", 0, 0, 0.1413], ["H", "4c", 0, 0.5, 0], ["H", "4e", 0, 0, 0.0704], ["H", "4e", 0, 0, 0.2129], ["H", "8g", 0, 0.5, 0.1402]], "relaxed_in": "r²SCAN", "starting_structure": "a calculated one from the Alexandria database"}, "values": {"gap_slope_with_pressure_meV_per_GPa": 16.9, "gap_slope_with_log_volume_eV": -0.61, "least_direct_gap_slope_with_log_volume_eV": -0.97, "hydrostatic_bulk_modulus_GPa": 36.2}, "ground_state": {"method": "r²SCAN", "program": "dft", "energy_above_hull_meV_per_atom": 17, "band_gap_eV": 3.63, "magnetic_order": "none"}, "notes_on_the_results": {"notes": ["With 2% less and more volume (steps of 0.02 in ln V), and the shape and atoms relaxed, the pressure changes by +0.75 and −0.70 GPa, which is a bulk modulus of 36.2 GPa. Each 1% of volume changes a by 0.33% and c by 0.33%.", "The r²SCAN gap changes by +12 meV when squeezed and by −12 meV when stretched, so dE/d ln V is −0.61 eV and dE/dP is 16.9 meV per GPa.", "The least direct gap changes by +19 meV when squeezed and by −19 meV when stretched, so its dE/d ln V is −0.97 eV and its dE/dP is 26.7 meV per GPa.", "A slope of under 1 eV in the volume is within the method's error, so even its sign is unsure."]}, "run_times": {"this_property": ["r²SCAN relaxation in a fixed cell, 5 runs (17 atoms, 200 k-points): from 5 s to 9 s (both of those: 3 steps) on 16 vCPUs (Intel Xeon), summing to 33 s.", "r²SCAN single point with band energies, 3 runs (17 atoms, 49 k-points, bands at 30 k-points): 8 to 9 s each on 4 vCPUs (Intel Xeon), summing to 25 s.", "Together these used 10 vCPU-minutes."]}}